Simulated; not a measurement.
{"formula": "SbF5", "space_group": "C2/c", "property": "Mössbauer parameters", "of": {"nucleus": "121Sb"}, "method": {"name": "r²SCAN+rVV10", "program": "dft", "known_error": "In our tests its isomer shifts missed 16 measured ones by 0.5 mm/s on average, and its quadrupole couplings missed 83 measured ones of various elements, three of them Sb's, by 10% in the median."}, "notes": ["The parameters are for atoms at rest. Velocities are for the γ ray of 37.13 keV. The coupling is eQVzz, for the ground level's tabulated quadrupole moment Q of −543 mb (Stone, IAEA, INDC(NDS)-0833, 2021).", "The isomer shift is against InSb, from the density at the nucleus by a straight line that is fitted to the measured shifts of 16 sites. In our tests that line put InSb itself at +0.47 mm/s, and not at zero. How well it ranks similar crystals hasn't been tested.", "Spin–orbit coupling is left out, which can move the gradients at and beside Sb. In our tests it moved some heavy elements' by next to nothing, and Bi's in Bi₂Se₃ by over half.", "The remaining notes are on the crystal's structure and ground state.", "The gap of a halide in r²SCAN+rVV10 is typically 25 to 35% too narrow, by our tests."], "structure": {"cell": {"a": 5.103, "b": 9.322, "c": 7.251, "beta": 106.2}, "sites": [["Sb", "4c", 0.25, 0.25, 0], ["F", "4e", 0, 0.6739, 0.25], ["F", "8f", 0.039, 0.1511, 0.4509], ["F", "8f", 0.1766, 0.4072, 0.1342]], "relaxed_in": "r²SCAN+rVV10", "starting_structure": "a calculated one from the Alexandria database"}, "values": {"sites": {"Sb": {"isomer_shift_mm_per_s": 9.05, "quadrupole_coupling_mm_per_s": -14.72, "Vzz_1e21_V_per_m2": 33.6, "asymmetry": 0.01, "Vzz_axis": "towards a neighbouring F"}}}, "ground_state": {"method": "r²SCAN+rVV10", "program": "dft", "energy_above_hull_meV_per_atom": 10, "magnetic_order": "none"}, "notes_on_the_results": {"notes": ["By Löwdin's projections, Sb's valence shell holds 0.90 s and 1.44 p electrons, of which the p orbital along the axis of Vzz holds 0.48 electrons, and the two across it 0.48 each on average. These counts move charge from anions to cations, so they compare only between sites with like neighbours, and to about 0.03 electron. In our tests an imbalance of under 0.2 electron followed the gradient poorly. In a few test crystals an s electron was worth about −19 mm/s of shift, and a p electron +1.", "The remaining notes are on the crystal's structure and ground state.", "The crystal's relaxation began in space group P2_1/c with 24 atoms in the primitive cell, and ended within 0.03 Å of the higher symmetry of space group C2/c.", "The crystal lies 10 meV per atom above another structure of this formula, one built by analogy with a form of BiF₅, in space group I4/m."]}, "run_times": {"this_property": ["r²SCAN+rVV10 single point with electric field gradients (12 atoms, 245 k-points): 6 s on 16 vCPUs (AMD EPYC).", "r²SCAN+rVV10 single point (12 atoms, 245 k-points): 9 s on 16 vCPUs (AMD EPYC).", "Together these used 4.0 vCPU-minutes."]}}